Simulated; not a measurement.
{"film": "amorphous Ga–Zn oxide (Ga:Zn = 1:5)", "defect": "one added H", "series": "Added H atoms in amorphous Ga–Zn oxide (Ga:Zn = 1:5), from site to site", "method": "Plane-wave PAW DFT in our DFT code, at the one k-point (¼, ¼, ¼) and at the film's own fixed lattice. r²SCAN found the structures, with the middle of a smooth cutoff at 330 eV in the searches and then at 540 eV. HSE06, DD-PBE0 and HISS are single points at those structures, at 510 eV. DD-PBE0 has 1/ε∞ = 0.288 of exact exchange, by the film's calculated ε∞, and HISS is a double range-separated hybrid. An even number of electrons was relaxed without spin, and then tested for a lower magnetic state in r²SCAN, but in the hybrids only at saddles with a narrow gap. \"HSE06, relaxed\" is no single point, but has each structure converged again in HSE06. At each charge DFT relaxed starting structures about the site, and for a full shell that stayed there a learned potential proposed more. The lowest form at the site was taken, which needn't be the lowest in the cell. Where hops were searched, it then settled, step by step, into any lower minimum that it reaches with its electrons kept, either over less than 0.2 eV or, if that minimum is no hop away, by a way no higher than its lowest hop. Values are for the settled form unless they say otherwise. H was searched throughout one sphere, of radius 3.5 Å about an O, so its forms lie at different places. At +1 it's a hydroxyl. At −1 it was searched as H⁻ on metal, and separately as a hydroxyl beside two electrons that metals trap within 4.2 Å of the H, and a level takes the lower of those in each method unless it says otherwise. That second search mostly began by drawing two metals together as the O between them made way. It had no learned potential, hops or settling, so how fast its form arises is unknown, and charge 0 wasn't started from it. A hop moves an O or H by over 1.5 Å to another site, or changes what an H is bonded to. It keeps any trapped electrons at every minimum and saddle on its way, and in r²SCAN has a barrier back of at least 0.15 eV. Its barrier is r²SCAN's highest saddle over the start, with no zero-point energy or correction for images. Where it has several, those within 0.1 eV of that one were tested too, and some lower ones, as where its prefactor is large. Its rate adds the waiting time over any of them that lengthens the wait by a quarter or more in some method. An untested one may still be the slowest. A rate is along that one way, and counts no time in any minimum but the start. A hop's end may fall further. A single hop may be undone, so these aren't the activation energies of diffusion. Climbing-image nudged elastic bands (NEBs) ran towards the likeliest neighbouring minima. A saddle was sought at each hump, and any that converged was relaxed down both sides, until saddles, or NEBs with no hump, joined the two ends, or a few rounds had run. The lowest hops found are given, with each sort of end in turn. Rates are from harmonic transition-state theory with quantum modes and no thermal expansion, times Skodje and Truhlar's tunnelling factor for a parabolic barrier. A prefactor is one saddle's rate divided by exp(−barrier/kT), so it includes the zero-point energy, which the barrier leaves out. Every method's rate has r²SCAN's prefactor, in which any other mode within 15 cm⁻¹ of zero counts as 15. The modes are the whole cell's, at the lower cutoff. Structures and charges are r²SCAN's. In, Ga and Zn count as bonded to O within 2.65, 2.35 and 2.5 Å, and to H within 2.45, 2.2 and 2.25. A bond to O is broken or made if it passes that by 0.15 Å on both sides. Coordinates are in Å from the O, the vacant site, the H or the middle of two H.", "film's_making": "The film is modelled by 7 cubic, periodic and stoichiometric cells of 150 atoms, with no surface and no hydrogen of their own. A learned potential cooled each from a melt, at 30 K/ps from 1,900 to 700 K, at no pressure. Most compositions were cooled more slowly, but those like this one then tend to crystallise. 1 more of this film's cells was dropped for beginning to crystallise. r²SCAN relaxed the cells to zero pressure, though a cube keeps a shear stress of about 1 GPa, and aged them: it put a vacancy (neutral, and +2) or a proton at each O, or a hydride beside each metal atom, relaxed, undid that and relaxed again, and kept any form that was over 0.04 eV lower with no O–O or metal–metal bond. A wider search can still find lower ones. A sputtered or ALD film isn't made so, and its structure may differ.", "known_errors": "At 34 sites r²SCAN's search was repeated with twice the effort and another seed. Of their 50 lowest barriers, 37 stayed within 0.05 eV. The rest moved by a median of 24%, and three several-fold, mostly as the defect began in another form. At the full cutoff and with opposite finite differences, 12 hops' r²SCAN prefactors moved by 0.08 of a decade (root mean square; 20%), but the harmonic approximation itself wasn't tested. Converged again in cells eight times as large, in r²SCAN at the lower cutoff, 61 barriers moved by 0.10 eV (root mean square; 12% of their mean), and most where the defect rearranges the film widely. Nine more had saddles whose filled level lay over r²SCAN's conduction edge or within 0.3 eV of it, and at least four of those ionised. Even with their electrons kept at the defect, the nine fell by 25% on average (17% in HSE06 at those structures), and two by over 75%. At the same structures, 31 r²SCAN barriers differed in VASP by 0.05 eV (root mean square; 6%). Against the RPA at the same structures, 36 barriers of defects with H were on average 12% lower in r²SCAN, and 7 to 8% in HSE06 and DD-PBE0, while HISS's scattered by 12%. For 24 of bare vacancies, the root mean square difference was 5% in HSE06 and DD-PBE0, 10% in r²SCAN and 14% in HISS. ", "lab_check": "We found no measurement of single hops in a film, or of H⁻'s, so only H⁺'s long-range diffusion was tested. For H⁺ in crystalline In₂O₃, HSE06's diffusivity at 450 °C was 6 times the measured one, within our bar of 30 times, but its activation energy was 44% (0.21 eV) too high, which misses our bar of 25%. In amorphous InGaZnO₄, HSE06's diffusivity (a geometric mean of eight cells) was off from four measured ones by a factor of 12 (from the logarithms' root mean square), within the bar of 30, being about 12 times too low at 100 °C and 19 times too high at 400. Its activation energy was 54% (0.44 eV) over the slope through those four, which misses the bar of 25%, and the other methods' were 46 to 68% over. The search was widened after the first comparison, in which HSE06 had a factor of 14 and 61%. The four are from one study, by way of a later paper's figure, of films rich in H whose ratio we took to be 1:1:1, and don't lie on one line: deuterium's slope up to 200 °C is 0.89 eV, and H's from 300 °C is 1.29. In crystalline ZnO, where we set no bar as measured slopes disagree, HSE06's diffusivity at 300 °C was about 85 times two measured ones, which traps may lower. Models of films' anneals and transistors' drift that were built on like calculations have missed their tests against measurements.", "cell": {"atoms": "Ga12 Zn60 O78", "side_Å": 12.29, "film's_density_g/cm³": 5.27}, "site": "cell 7, site 113, an O that was chosen at random, apart from its cell's others, but its defect then led to a lower form of the cell, in which it needn't be a typical one", "charges": [{"charge": "+1", "start": {"hydrogen_is": "a hydroxyl", "hydrogen": [{"nearest_O_Å": 0.977, "next_O_Å": 1.91, "between_those_O_Å": 2.82, "nearest_O's_metals": "Zn at 1.98 Å (4 O), Zn at 2.07 Å (5 O), Zn at 2.40 Å (5 O)", "Bader_charge_e": 0.59}]}, "search": "14 relaxations at neighbouring places, 35 NEBs and 27 saddles", "hops": [{"hop": "the proton moves to another O", "saddles_on_the_way": 3, "at_the_highest": "a rearrangement on the way", "H_moves_Å": [2.47], "film's_change": {"furthest_move": "Zn by 1.10 Å", "move_over_0.5_Å": "2 Zn", "bonds_broken": "2 Zn–O", "bonds_made": "1 Zn–O"}, "saddle": {"its_unstable_mode_moves_most": "Zn", "hydrogen": [{"nearest_O_Å": 0.973, "next_O_Å": 2.12, "between_those_O_Å": 2.98, "nearest_O's_metals": "Zn at 2.06 Å (4 O), Zn at 2.13 Å (5 O), Zn at 2.16 Å (5 O)", "Bader_charge_e": 0.56}], "moving_O's_metals": "Zn at 1.82 Å (3 O), Zn at 1.95 Å (4 O), Zn at 1.98 Å (4 O)", "atoms_within_3.5_Å_of_the_moving_O_xyz": "O 0.00 0.00 0.00; Zn -1.43 0.36 1.07; Zn 0.31 1.10 -1.58; Zn 1.51 -0.48 1.19; Zn 0.69 -2.23 -1.04; O 2.37 -1.72 -0.14; O -1.58 1.16 -2.21; O -0.32 -2.96 0.42; Zn -2.63 -0.37 -1.56; O 2.74 1.03 1.29; O 1.79 0.34 -2.65; O 0.85 -1.61 2.69; O -1.40 2.07 2.15; O 1.01 2.96 -1.21; Zn 2.23 2.65 0.29", "imaginary_wavenumber_cm⁻¹": 56}, "end": {"hydrogen_is": "a hydroxyl", "hydrogen": [{"nearest_O_Å": 0.973, "next_O_Å": 2.11, "between_those_O_Å": 3.0, "nearest_O's_metals": "Zn at 2.06 Å (4 O), Zn at 2.13 Å (5 O), Zn at 2.19 Å (5 O)", "Bader_charge_e": 0.56}]}, "end_over_the_start_eV": {"r²SCAN": 1.07, "HSE06": 1.13, "DD-PBE0": 1.13, "HISS": 1.14, "HSE06, relaxed": 1.12}, "barrier_eV": {"r²SCAN": 1.26, "HSE06": 1.35, "DD-PBE0": 1.38, "HISS": 1.47, "HSE06, relaxed": 1.35}, "barrier's_range_across_methods": {"eV": 0.21, "percent_of_their_mean": 15}, "zero-point_change_eV": -0.04, "rates": {"100 °C": {"prefactor_THz": 76.0, "log10_of_the_rate_per_second": {"r²SCAN": -3.1, "HSE06": -4.4, "DD-PBE0": -4.8, "HISS": -5.9, "HSE06, relaxed": -4.4}, "range_in_decades": 2.8, "H's_rate_over_D's": 1.0}, "250 °C": {"prefactor_THz": 70.0, "log10_of_the_rate_per_second": {"r²SCAN": 1.7, "HSE06": 0.8, "DD-PBE0": 0.5, "HISS": -0.3, "HSE06, relaxed": 0.8}, "range_in_decades": 2.0, "H's_rate_over_D's": 1.0}, "400 °C": {"prefactor_THz": 68.0, "log10_of_the_rate_per_second": {"r²SCAN": 4.4, "HSE06": 3.7, "DD-PBE0": 3.5, "HISS": 2.9, "HSE06, relaxed": 3.7}, "range_in_decades": 1.6, "H's_rate_over_D's": 1.0}}}, {"hop": "the proton moves to another O", "saddles_on_the_way": 2, "H_moves_Å": [2.97], "film's_change": {"furthest_move": "Zn by 1.22 Å", "move_over_0.5_Å": "1 Zn and 1 O", "bonds_broken": "2 Zn–O", "bonds_made": "3 Zn–O"}, "saddle": {"its_unstable_mode_moves_most": "H", "hydrogen": [{"nearest_O_Å": 1.17, "next_O_Å": 1.38, "between_those_O_Å": 2.54, "nearest_O's_metals": "Zn at 1.88 Å (3 O), Zn at 2.05 Å (4 O), Zn at 2.06 Å (4 O)", "Bader_charge_e": 0.61}], "atoms_within_3.5_Å_of_the_moving_H_xyz": "H 0.00 0.00 0.00; O 0.06 0.77 0.88; O 0.14 -0.83 -1.09; Zn 0.46 2.20 -0.54; Zn 1.27 -1.94 0.09; Zn -2.45 0.60 -0.90; O 0.04 -2.20 1.54; Zn -1.39 1.25 1.97; Zn 1.60 0.38 2.18; O 1.89 1.31 -1.54; O -2.44 -1.31 -0.22; O -1.43 2.30 -1.04; Zn 1.06 -0.13 -2.70; O 2.65 -0.82 0.96; Ga -1.47 -2.61 0.69; Zn -1.50 -1.87 -2.00; Zn 3.21 0.12 -0.67", "imaginary_wavenumber_cm⁻¹": 954}, "end": {"hydrogen_is": "a hydroxyl", "hydrogen": [{"nearest_O_Å": 1.002, "next_O_Å": 1.73, "between_those_O_Å": 2.7, "nearest_O's_metals": "Zn at 1.87 Å (3 O), Zn at 2.12 Å (4 O), Zn at 2.14 Å (4 O)", "Bader_charge_e": 0.62}]}, "end_over_the_start_eV": {"r²SCAN": 0.84, "HSE06": 0.9, "DD-PBE0": 0.93, "HISS": 1.06, "HSE06, relaxed": 0.9}, "barrier_eV": {"r²SCAN": 1.36, "HSE06": 1.47, "DD-PBE0": 1.53, "HISS": 1.73, "HSE06, relaxed": 1.47}, "barrier's_range_across_methods": {"eV": 0.37, "percent_of_their_mean": 25}, "zero-point_change_eV": -0.19, "rates": {"100 °C": {"prefactor_THz": 14000.0, "log10_of_the_rate_per_second": {"r²SCAN": -2.2, "HSE06": -3.7, "DD-PBE0": -4.5, "HISS": -7.3, "HSE06, relaxed": -3.7}, "range_in_decades": 5.0, "H's_rate_over_D's": 5.0}, "250 °C": {"prefactor_THz": 2900.0, "log10_of_the_rate_per_second": {"r²SCAN": 2.3, "HSE06": 1.3, "DD-PBE0": 0.7, "HISS": -1.3, "HSE06, relaxed": 1.3}, "range_in_decades": 3.6, "H's_rate_over_D's": 3.1}, "400 °C": {"prefactor_THz": 1300.0, "log10_of_the_rate_per_second": {"r²SCAN": 4.9, "HSE06": 4.1, "DD-PBE0": 3.7, "HISS": 2.1, "HSE06, relaxed": 4.1}, "range_in_decades": 2.8, "H's_rate_over_D's": 2.4}}, "notes": ["Its prefactor is unusually large, as the modes are much softer at the saddle. The harmonic rate may be too high, or another of its saddles may limit it."]}, {"hop": "the proton moves to another O", "saddles_on_the_way": 2, "H_moves_Å": [3.47], "film's_change": {"furthest_move": "Zn by 1.21 Å", "move_over_0.5_Å": "1 Zn", "bonds_broken": "2 Zn–O", "bonds_made": "3 Zn–O"}, "saddle": {"its_unstable_mode_moves_most": "H", "hydrogen": [{"nearest_O_Å": 1.158, "next_O_Å": 1.35, "between_those_O_Å": 2.46, "nearest_O's_metals": "Zn at 1.95 Å (4 O), Zn at 2.01 Å (4 O), Zn at 2.02 Å (5 O)", "Bader_charge_e": 0.58}], "atoms_within_3.5_Å_of_the_moving_H_xyz": "H 0.00 0.00 0.00; O 0.80 -0.83 0.10; O -0.78 0.90 -0.64; Zn 1.02 0.15 -1.65; Zn -0.77 -1.99 0.08; Zn -0.89 1.78 1.03; O -2.48 -1.13 -0.09; O 1.03 1.84 1.75; O -1.72 0.65 2.37; Zn -2.74 0.62 -1.35; Zn 2.20 -2.03 0.90; O 2.66 1.27 -1.07; Zn 1.75 2.62 0.14; Ga -2.99 -0.14 1.40; O -0.81 -2.55 2.01; Ga 2.01 0.62 2.76", "imaginary_wavenumber_cm⁻¹": 1028}, "end": {"hydrogen_is": "a hydroxyl", "hydrogen": [{"nearest_O_Å": 0.971, "next_O_Å": 2.13, "between_those_O_Å": 3.03, "nearest_O's_metals": "Zn at 1.98 Å (4 O), Zn at 2.02 Å (5 O), Zn at 2.14 Å (5 O)", "Bader_charge_e": 0.58}]}, "end_over_the_start_eV": {"r²SCAN": 0.65, "HSE06": 0.7, "DD-PBE0": 0.73, "HISS": 0.85, "HSE06, relaxed": 0.69}, "barrier_eV": {"r²SCAN": 1.54, "HSE06": 1.61, "DD-PBE0": 1.65, "HISS": 1.81, "HSE06, relaxed": 1.6}, "barrier's_range_across_methods": {"eV": 0.26, "percent_of_their_mean": 16}, "zero-point_change_eV": -0.17, "rates": {"100 °C": {"prefactor_THz": 5300.0, "log10_of_the_rate_per_second": {"r²SCAN": -5.1, "HSE06": -6.0, "DD-PBE0": -6.6, "HISS": -8.7, "HSE06, relaxed": -5.9}, "range_in_decades": 3.6, "H's_rate_over_D's": 5.3}, "250 °C": {"prefactor_THz": 1100.0, "log10_of_the_rate_per_second": {"r²SCAN": 0.2, "HSE06": -0.4, "DD-PBE0": -0.8, "HISS": -2.4, "HSE06, relaxed": -0.4}, "range_in_decades": 2.5, "H's_rate_over_D's": 3.1}, "400 °C": {"prefactor_THz": 530.0, "log10_of_the_rate_per_second": {"r²SCAN": 3.2, "HSE06": 2.7, "DD-PBE0": 2.4, "HISS": 1.2, "HSE06, relaxed": 2.7}, "range_in_decades": 2.0, "H's_rate_over_D's": 2.4}}}]}, {"charge": "−1", "start": {"hydrogen_is": "H on metal", "hydrogen": [{"nearest_O_Å": 2.555, "its_metals": "Zn at 1.64 Å (3 O), Zn at 1.70 Å (3 O)", "Bader_charge_e": -0.43}]}, "search": "22 relaxations at neighbouring places, 17 NEBs and 24 saddles", "ionising": "It can give electrons to the conduction band, as it becomes a hydroxyl. In r²SCAN the lowest such way found has its top 1.77 eV over the start. That is only an upper bound, and has no rate, since the band lies well over its true edge at this k-point.", "hops": [{"hop": "from H on metal to a hydroxyl", "saddles_on_the_way": 1, "H_moves_Å": [1.6], "film's_change": {"furthest_move": "O by 0.32 Å"}, "saddle": {"its_unstable_mode_moves_most": "H", "hydrogen": [{"nearest_O_Å": 1.375, "next_O_Å": 2.56, "between_those_O_Å": 3.06, "nearest_O's_metals": "Zn at 1.93 Å (4 O), Zn at 1.98 Å (4 O), Zn at 2.03 Å (4 O)", "its_metals": "Zn at 1.80 Å (3 O), Zn at 1.91 Å (3 O)", "Bader_charge_e": 0.0}], "atoms_within_3.5_Å_of_the_moving_H_xyz": "H 0.00 0.00 0.00; O -0.77 -0.16 1.13; Zn 0.52 1.05 -1.37; Zn -0.44 -1.15 -1.45; Zn -2.17 0.64 -0.01; Zn 0.35 -1.85 1.31; O -1.03 2.21 -0.78; O -0.59 -2.67 -0.24; Zn 2.80 0.12 0.41; O -2.24 -0.21 -1.76; O 2.36 1.58 -0.85; Zn -0.83 0.89 2.75; O 2.22 -1.30 1.65; Zn -0.07 3.14 0.62; O 0.88 -1.83 -2.78", "imaginary_wavenumber_cm⁻¹": 1225}, "end": {"hydrogen_is": "a hydroxyl", "hydrogen": [{"nearest_O_Å": 0.98, "next_O_Å": 2.6, "between_those_O_Å": 3.04, "nearest_O's_metals": "Zn at 1.99 Å (4 O), Zn at 2.04 Å (4 O), Zn at 2.19 Å (4 O)", "Bader_charge_e": 0.5}], "trapped_electrons": {"of_the_highest_filled_level": "Zn with 3 O has 14% (and gains 0.48 e), Zn with 3 O has 13% (and gains 0.32 e)", "closest_of_those_metals": "Zn–Zn at 2.40 Å, against 2.59 in the perfect film"}}, "end_over_the_start_eV": {"r²SCAN": 0.23, "HSE06": 0.31, "DD-PBE0": 0.4, "HISS": 0.62, "HSE06, relaxed": 0.28}, "barrier_eV": {"r²SCAN": 0.74, "HSE06": 0.82, "DD-PBE0": 0.88, "HISS": 1.04, "HSE06, relaxed": 0.82}, "barrier's_range_across_methods": {"eV": 0.31, "percent_of_their_mean": 36}, "zero-point_change_eV": -0.09, "rates": {"100 °C": {"prefactor_THz": 190.0, "log10_of_the_rate_per_second": {"HSE06": 3.2, "DD-PBE0": 2.5, "HISS": 0.2, "HSE06, relaxed": 3.2}, "range_in_decades": 3.1, "H's_rate_over_D's": 4.0}, "250 °C": {"prefactor_THz": 60.0, "log10_of_the_rate_per_second": {"HSE06": 5.9, "DD-PBE0": 5.3, "HISS": 3.7, "HSE06, relaxed": 5.9}, "range_in_decades": 2.2, "H's_rate_over_D's": 2.3}, "400 °C": {"prefactor_THz": 38.0, "log10_of_the_rate_per_second": {"HSE06": 7.4, "DD-PBE0": 7.0, "HISS": 5.8, "HSE06, relaxed": 7.5}, "range_in_decades": 1.7, "H's_rate_over_D's": 1.9}}, "notes": ["At the saddle, in r²SCAN, the highest filled level lies over the conduction edge or within 0.3 eV of it, so in a larger cell the band may take its electrons.", "At the end, in r²SCAN, HSE06, HISS and relaxed HSE06, the highest filled level lies over the conduction edge or within 0.3 eV of it, so in a larger cell the band may take its electrons."]}, {"hop": "H moves among the metals, but ends on the same ones", "saddles_on_the_way": 2, "at_the_highest": "a rearrangement on the way", "H_moves_Å": [1.98], "film's_change": {"furthest_move": "Zn by 1.37 Å", "move_over_0.5_Å": "2 Zn and 2 O", "bonds_broken": "3 Zn–O", "bonds_made": "2 Zn–O"}, "saddle": {"its_unstable_mode_moves_most": "Zn", "hydrogen": [{"nearest_O_Å": 2.237, "its_metals": "Zn at 1.59 Å (3 O), Zn at 1.60 Å (3 O)", "Bader_charge_e": -0.37}], "moving_O's_metals": "Ga at 1.82 Å (4 O), Zn at 1.99 Å (4 O), Zn at 2.05 Å (4 O), Zn at 2.47 Å (5 O)", "atoms_within_3.5_Å_of_the_moving_O_xyz": "O 0.00 0.00 0.00; Ga 0.93 -1.42 0.67; Zn -1.74 -0.95 -0.07; Zn -0.14 1.81 -0.95; Zn 0.97 -0.75 -2.15; Zn 0.90 1.85 1.82; O 0.14 0.98 -2.70; O 1.37 -2.37 -0.90; O -1.96 -0.98 1.91; O 2.49 -1.02 1.42; O -1.71 2.65 -0.15; O -1.49 -2.87 -0.67; O 0.21 -2.83 1.68; O -3.20 -0.07 -0.88; O -0.71 1.98 2.73; O 2.90 -0.33 -1.84; O 2.51 2.13 1.10; Ga -1.28 0.17 3.24", "imaginary_wavenumber_cm⁻¹": 79}, "end": {"hydrogen_is": "H on metal", "hydrogen": [{"nearest_O_Å": 2.228, "its_metals": "Zn at 1.60 Å (4 O), Zn at 1.61 Å (3 O)", "Bader_charge_e": -0.37}]}, "end_over_the_start_eV": {"r²SCAN": 0.83, "HSE06": 0.9, "DD-PBE0": 0.91, "HISS": 0.92, "HSE06, relaxed": 0.9}, "barrier_eV": {"r²SCAN": 1.01, "HSE06": 1.1, "DD-PBE0": 1.12, "HISS": 1.17, "HSE06, relaxed": 1.1}, "barrier's_range_across_methods": {"eV": 0.16, "percent_of_their_mean": 15}, "zero-point_change_eV": 0.02, "rates": {"100 °C": {"prefactor_THz": 11.0, "log10_of_the_rate_per_second": {"r²SCAN": -0.6, "HSE06": -1.8, "DD-PBE0": -2.1, "HISS": -2.7, "HSE06, relaxed": -1.8}, "range_in_decades": 2.2, "H's_rate_over_D's": 0.8}, "250 °C": {"prefactor_THz": 14.0, "log10_of_the_rate_per_second": {"r²SCAN": 3.5, "HSE06": 2.6, "DD-PBE0": 2.4, "HISS": 1.9, "HSE06, relaxed": 2.6}, "range_in_decades": 1.6, "H's_rate_over_D's": 0.9}, "400 °C": {"prefactor_THz": 16.0, "log10_of_the_rate_per_second": {"r²SCAN": 5.7, "HSE06": 5.0, "DD-PBE0": 4.8, "HISS": 4.5, "HSE06, relaxed": 5.0}, "range_in_decades": 1.2, "H's_rate_over_D's": 0.9}}}]}], "note_on_the_runs": "A run of rough relaxations has up to four, with the time of all and the steps of the longest.", "run_times": ["rough r²SCAN relaxations of a search, in our DFT code, 10 runs (151 atoms): 145 to 1,248 s each on 4 vCPUs (AMD EPYC, Intel Xeon).", "rough r²SCAN bands, with their saddles and descents, in our DFT code, 52 runs (151 atoms): 135 to 5,945 s each on 4 vCPUs (AMD EPYC, Intel Xeon).", "r²SCAN saddle search and single point, in our DFT code, 6 runs (151 atoms): 171 to 625 s each on 8 vCPUs (AMD EPYC, Intel Xeon).", "single points in HSE06, DD-PBE0, HISS, with the search for lower states, in our DFT code, 10 runs (151 atoms): 37 to 98 s each on one H100.", "HSE06 saddle search and single point, in our DFT code, 5 runs (151 atoms): 22 to 34 s each on one H100.", "r²SCAN relaxation and single point, in our DFT code, 5 runs (151 atoms): 123 to 488 s each on 8 vCPUs (AMD EPYC, Intel Xeon).", "HSE06 relaxation and single point, in our DFT code, 5 runs (151 atoms): 20 to 28 s each on one H100.", "the whole cell's rough r²SCAN force constants, by finite differences, in our DFT code, 8 runs (151 atoms): 142 to 168 s each on one H100.", "single points in r²SCAN, HSE06, DD-PBE0, HISS, with the search for lower states, in our DFT code, 2 runs (151 atoms): 36 to 41 s each on one H100."]}